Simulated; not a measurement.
{"formula": "Be2Sn2As3P", "space_group": "C2", "property": "point defect", "of": {"defect": "interstitial H"}, "method": {"name": "HSE06 supercell at one k-point, with the atoms held where r²SCAN left them after a search in PBEsol, and corrected for its size", "program": "VASP 6.6.1, with our DFT code for the band gap and the permittivities, and pydefect 0.10.1 for the correction"}, "notes": ["Charges from +1 to −1 were calculated, in a supercell of 48 atoms whose images lie 10.4 Å apart. There, at one mean-value k-point, away from Γ, VASP relaxed eleven defect structures with PBEsol, and then, with r²SCAN, the best at each charge that the defect held. A relaxation stops, often at its first step in the second functional, once it is predicted to gain under 4 meV more in the first or 8 meV in the second, and that gain is counted. One that runs out of steps may have up to 50 meV left. The size correction (after Kumagai and Oba) uses a static permittivity of 12.8 to 13.1 by axis.", "Only its likeliest places were calculated, so a lower one may have been missed. Only the nearest neighbours are listed, so longer bonds may be left out."], "values": {"host_band_gap_eV": 1.36, "stable_charges": [1, -1], "transition_levels": [{"charges": "+1/-1", "above_valence_band_eV": 0.92, "below_conduction_band_eV": 0.44}]}, "structure": {"cell": {"a": 12.473, "b": 5.562, "c": 5.561, "beta": 116.28}, "sites": [["Be", "4c", 0.1214, 0, 0.3804], ["Sn", "4c", 0.1241, 0.4876, 0.87], ["As", "2a", 0, 0.7955, 0], ["As", "4c", 0.2499, 0.7439, 0.6952], ["P", "2b", 0, 0.1954, 0.5]], "relaxed_in": "r²SCAN", "starting_structure": "a calculated one from the Open Quantum Materials Database"}, "ground_state": {"method": "r²SCAN", "program": "our DFT code", "energy_above_hull_meV_per_atom": 3, "magnetic_order": "none"}, "notes_on_the_results": {"notes": ["VASP then ran HSE06 on three of the defect's structures and on the perfect cell, with the atoms held. Those are the states that were stable in r²SCAN or might become so, and the hybrid hasn't tested any other charge. The valence-band top is the perfect cell's highest level, moved by r²SCAN's step from its k-point to the true top, and the gap of 1.4 eV is HSE06's by our DFT code. These values leave out spin–orbit coupling, which narrows the ground state's gap by 0.09 eV.", "As the Fermi level rises through the gap, the defect's charge goes from +1 to −1. (+1/−1) lies 0.92 eV above the valence-band top and 0.44 eV below the conduction-band bottom. It takes more than one electron at once (negative U), and there the charge 0 lies 0.33 eV higher.", "Counting from the valence-band top, the study from r²SCAN's energies, in the same gap, has (+1/−1) at 0.87 eV.", "At a charge of +1, it has 1 P at 1.42 Å. At a charge of −1, it has 1 P at 1.42 Å.", "The remaining notes are on the crystal's structure and ground state.", "At its size, the gap in r²SCAN is typically 20 to 40% too narrow, by our tests, and can be under half the real one."], "on_the_method": {"known_error": "This sort of defect wasn't checked systematically, but donors' levels deeper than 0.1 eV were 0.3 eV from measured ones on average, and anion vacancies' 0.5 eV."}}, "run_times": {"this_property": ["Our DFT code, r²SCAN single point (8 atoms, 48 k-points): 5 s on 4 vCPUs (AMD EPYC 9R45).", "Our DFT code, HSE06 single point with band energies (8 atoms, 5×5×5 k-mesh, bands at 3 k-points): 2.9 min on 16 vCPUs (AMD EPYC).", "Our DFT code, r²SCAN single point with band energies (8 atoms, 135 k-points, bands at 4 k-points): 10 s on 4 vCPUs (Intel Xeon 6975P-C).", "Our DFT code, r²SCAN DFPT Γ-point phonons, permittivity and Born charges with their ground state (8 atoms, 128 k-points, 432-point k-mesh for the density and further k-points of its own for the field's response): 55 s on 16 vCPUs (AMD EPYC).", "pydefect, finite-size charge corrections, 13 runs: 2 to 3 s each on 4 vCPUs (AMD EPYC), summing to 28 s.", "Its runs, timed or not, include those on the perfect crystal, and the semilocal search for the defect's structures."]}}